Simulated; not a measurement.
{"formula": "Rb2S", "space_group": "Pnma", "property": "refractive index and optical absorption", "method": {"name": "r²SCAN+rVV10 by independent particles, moved to HSE06's gap, without excitons, local fields, phonons or spin–orbit coupling", "program": "dft", "known_error": "In our tests on 54 crystals with direct gaps over 1.2 eV, it missed the refractive index measured below the gap by 3% on average, while Abbe numbers were about a quarter too high, and absorption near the edge was often only half the measured."}, "notes": ["The onsets share the error of HSE06's gap. In our tests on 150 semiconductors to which it gave 1 to 4 eV, HSE06 missed the measured gap by 0.3 eV on average, and was up to about 1 eV too narrow in ionic ones.", "The remaining notes are on the crystal's structure and ground state.", "The gap in r²SCAN+rVV10 is typically 20 to 30% too narrow, by our tests."], "structure": {"cell": {"a": 8.141, "b": 5.066, "c": 9.916}, "sites": [["Rb", "4c", 0.0254, 0.25, 0.1759], ["Rb", "4c", 0.1501, 0.25, 0.5743], ["S", "4c", 0.2473, 0.25, 0.889]], "relaxed_in": "r²SCAN+rVV10", "starting_structure": "a calculated one from the Materials Project"}, "values": {"refractive_index_at_long_wavelengths": 1.86, "electronic_permittivity": 3.46, "refractive_index_at_589_nm": 1.94, "refractive_index_at_589_nm_by_polarisation": {"along a": 1.93, "along b": 1.93, "along c": 1.95}, "birefringence_at_long_wavelengths": 0.019, "birefringence_at_589_nm": 0.025, "abbe_number": 15, "onset_of_direct_absorption_at_1_per_μm_eV": 3.35, "onset_above_band_gap_eV": 0.23, "onset_of_direct_absorption_at_10_per_μm_eV": 4.23, "direct_absorption_at_589_nm_per_μm": 0, "efficiency_of_an_ideal_solar_cell_0.5_μm_thick_by_direct_absorption_percent": 2.0}, "ground_state": {"method": "r²SCAN+rVV10", "program": "dft", "energy_above_hull_meV_per_atom": 0, "magnetic_order": "none"}, "notes_on_the_results": {"notes": ["Every transition is moved up by 0.51 eV, which makes the least direct gap 3.12 eV, as in HSE06. That is also its band gap.", "The transition across r²SCAN+rVV10's least direct gap, at Γ, is forbidden or nearly so: its Kane energy 2|p|²/m is under 0.01 eV. The first transition at that point whose mean Kane energy is 1 eV or more lies 0.14 eV higher.", "Some polarisation reaches 1 per μm at 3.27 eV, and at 3.43 eV all of them do, a spread of 0.16 eV. By axis, it is first reached at 3.27 eV along a, 3.41 eV along b and 3.43 eV along c.", "Up to 10 eV, the mean ε₂, smoothed by 0.1 eV, has peaks of 6.1 at 5.2 eV and 2.3 at 7.9 eV.", "Sunlight (AM1.5G) offers 1.3 mA/cm² above the band gap of 3.12 eV, of which a film 500 nm thick on a mirror, with no reflection at its front, absorbs 0.8. With only the radiative loss of a perfect absorber with that gap, a film's efficiency would be 2.0%."]}, "run_times": {"this_property": ["HSE06 single point with band energies (12 atoms, 45 k-points, bands at 7 k-points): 17 s on 16 vCPUs (AMD EPYC).", "r²SCAN+rVV10 single point with independent-particle optics (12 atoms, 54 k-points, 119 bands, k·p interpolation between the k-points): 50 s on 4 vCPUs (AMD EPYC).", "r²SCAN+rVV10 single point with independent-particle optics (12 atoms, 54 k-points, 1 k-point for the optics, 29 empty bands): 29 s on 4 vCPUs (AMD EPYC).", "Together these used 9.8 vCPU-minutes."]}}